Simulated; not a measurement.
{"formula": "K2ZnP4O12", "space_group": "Cc", "property": "spontaneous polarisation and its reversal", "method": {"name": "r²SCAN, by the Berry phase along a path from a relaxed non-polar structure, at 0 K", "program": "The DFT code, with our own scripts for that structure, the path, the branch and the barrier", "known_error": "In our tests on 22 ferroelectric phases, the polarisation at 0 K was typically 28% from the one measured at finite temperature and usually too high, by half or more in all five with barriers under 5 meV per atom. At worst it was 6.6 times the measured one in SrBi₂Ta₂O₉ and 3.5 times in Sn₂P₂S₆, or 1.9 and 2.3 times other published values, which we took up only after seeing those misses. No measurement tests the barrier or the field."}, "notes": ["The polarisation is the change from the reference, a non-polar structure halfway to the reversed crystal, on the one branch that the Berry phase follows over 7 points of a path from there to the crystal, which are interpolated and not relaxed. It is the charge that this route carries, and one that moves other atoms, or turns whole molecules, can give another size or the opposite sign.", "The components add as vectors along the cell's oblique axes, and so aren't projections.", "The reference was relaxed with its symmetry held, and is given with its own axes, origin and order of sites.", "The reference is the top of the path. Another route could be easier.", "The ideal field comes from the path's steepest slope of the energy against the polarisation, with the whole crystal turning over at once. Real crystals switch at far lower fields, by moving the walls between domains, if they don't break down first.", "References were sought only in the crystal's primitive cell. An antipolar order that needs a larger cell wasn't tried, and could lie far lower, even below the crystal.", "The remaining notes are on the crystal's structure and ground state.", "The gap in r²SCAN is typically 20 to 30% too narrow, by our tests."], "structure": {"cell": {"a": 11.106, "b": 12.519, "c": 7.651, "beta": 102.7}, "sites": [["K", "4a", 0, 0.1261, 0], ["K", "4a", 0.2001, 0.3655, 0.8337], ["Zn", "4a", 0.367, 0.1553, 0.1684], ["P", "4a", 0.0316, 0.1599, 0.494], ["P", "4a", 0.1867, 0.3114, 0.3394], ["P", "4a", 0.2587, 0.0736, 0.7567], ["P", "4a", 0.4795, 0.0765, 0.6011], ["O", "4a", 0.0019, 0.2368, 0.6282], ["O", "4a", 0.0834, 0.2216, 0.3407], ["O", "4a", 0.1016, 0.4115, 0.2581], ["O", "4a", 0.1482, 0.0897, 0.5868], ["O", "4a", 0.2382, 0.142, 0.9075], ["O", "4a", 0.2559, 0.3407, 0.5203], ["O", "4a", 0.2567, 0.2787, 0.2014], ["O", "4a", 0.27, 0.0444, 0.2788], ["O", "4a", 0.3737, 0.1234, 0.6909], ["O", "4a", 0.4379, 0.4161, 0.8983], ["O", "4a", 0.4673, 0.0411, 0.0743], ["O", "4a", 0.4893, 0.1489, 0.4497]], "relaxed_in": "r²SCAN", "starting_structure": "a calculated one from the Materials Project"}, "values": {"spontaneous_polarisation_μC_per_cm2": 2.8, "switching_barrier_upper_bound_meV_per_atom": 12.1, "polar_well_depth_upper_bound_meV_per_atom": 12.1, "ideal_switching_field_upper_bound_MV_per_cm": 79.7, "its_components_along_the_axes_μC_per_cm2": {"a": -2.3, "c": -2.2}, "quanta_between_branches_μC_per_cm2": {"a": 34.3, "c": 23.6}, "shifts_along_the_polarisation_Å": {"K1": 0.22, "K2": 0.05, "Zn": 0.01, "P1": 0.1, "P2": 0.04, "P3": -0.02, "P4": -0.09, "O1": 0.02, "O2": 0.61, "O3": -0.12, "O4": -0.02, "O5": -0.02, "O6": -0.05, "O7": -0.14, "O8": 0.02, "O9": -0.15, "O10": -0.05, "O11": -0.11, "O12": -0.02}, "reference_band_gap_eV": 5.77, "reference_energy_above_the_crystal_meV_per_atom": 12.1, "reference_structure": {"space_group": "C2/c", "cell": {"a": 11.171, "b": 12.338, "c": 7.673, "beta": 101.58}, "sites": [["K", "8f", 0.153, 0.1274, 0.5964], ["Zn", "4e", 0, 0.3385, 0.25], ["P", "8f", 0.1091, 0.4288, 0.6672], ["P", "8f", 0.1721, 0.165, 0.0834], ["O", "4c", 0.25, 0.25, 0], ["O", "4e", 0, 0.6212, 0.25], ["O", "8f", 0.0898, 0.1052, 0.9408], ["O", "8f", 0.0949, 0.4519, 0.1393], ["O", "8f", 0.1237, 0.2204, 0.2285], ["O", "8f", 0.1259, 0.355, 0.5201], ["O", "8f", 0.2255, 0.4202, 0.8269]]}}, "ground_state": {"method": "r²SCAN", "program": "dft", "energy_above_hull_meV_per_atom": 5, "magnetic_order": "none"}, "notes_on_the_results": {"notes": ["The shifts of the crystal's sites run from the reference to the crystal, and are measured from the mean of the O atoms. The largest shift in any direction is 0.78 Å, of O.", "The path has a gap at every point that was calculated."]}, "run_times": {"this_property": ["r²SCAN relaxation (38 atoms, 24 k-points, 8 steps): 16 s on 16 vCPUs (Intel Xeon).", "r²SCAN single point (38 atoms, 75 k-points): 18 s on 16 vCPUs (Intel Xeon).", "r²SCAN single point with band energies, 2 runs (38 atoms, 24 k-points): 14 s (bands at 32 k-points) and 23 s (bands at 68 k-points) on 16 vCPUs (Intel Xeon).", "r²SCAN single point with Berry-phase polarisation, 7 runs (38 atoms, 36 k-points): 11 to 26 s each on 16 vCPUs (Intel Xeon), summing to 2.0 min.", "Together these used 50 vCPU-minutes."]}}